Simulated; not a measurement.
{"formula": "BaPdPtO6", "space_group": "P312", "property": "relaxed structure and formation energy", "method": {"name": "r²SCAN", "program": "our DFT code", "known_error": "On oxides and halides in our tests, it missed measured formation enthalpies by 0.07 eV per atom and volumes by 1% on average. Its competing phases and elements may have used any of our builds. Put on one zero, their energies agreed within 0.13 meV per atom in nine of ten, but about one magnetic run in fifty ended in another state."}, "notes": ["A learned potential took the relaxation's first steps, and DFT finished it. No distortion of lower symmetry was looked for, except any that an order of spins or orbitals brings, so the crystal may be unstable against one.", "The values with spin–orbit coupling rest on a further run, with no atom moved and the spins started along c. All the others leave it out. In our tests on six compounds, our DFT code and VASP differed by 0.01 eV per atom on average in the coupling's effect on the formation energy.", "The hull is built from a list of measured and predicted phases of these elements, in the same method. Most of those were relaxed by a learned potential and then loosely by DFT, which in a few left the potential's cell as it was.", "In our tests the cohesive energies of 22 transition metals missed by 0.4 eV per atom on average, and a compound carries its elements' errors in proportion.", "The formation energy is relative to bcc Ba, fcc Pd (ferromagnetic in r²SCAN, unlike the real metal; the moments lower that metal by about 10 meV per Pd atom), fcc Pt and O₂ molecules.", "Our list of phases has no other structure of this formula, so none was compared.", "Its gap is called direct or indirect in the zone of the magnetic cell, which is twice as large as the crystal's primitive cell and folds its bands.", "With spin–orbit coupling a gap in r²SCAN is usually too narrow, so it needn't be nearer the real one than the gap without.", "The magnetic orders were compared without spin–orbit coupling, which is strong on Pt, and can change which is lowest.", "r²SCAN can choose the wrong magnetic order, or give one to a crystal that really has none."], "caution": "Some of these results are doubtful; see the notes after them.", "structure": {"cell": {"a": 5.233, "c": 5.756}, "sites": [["Ba", "1a", 0, 0, 0], ["Pd", "1d", "1/3", "2/3", 0.5], ["Pt", "1f", "2/3", "1/3", 0.5], ["O", "6l", 0.3798, 0.0034, 0.6896]], "relaxed_in": "r²SCAN", "before_relaxation": {"source": "a calculated one from the Alexandria database", "space_group": "P312", "cell": {"a": 5.33, "c": 5.783}, "sites": [["Ba", "1a", 0, 0, 0], ["Pd", "1d", "1/3", "2/3", 0.5], ["Pt", "1f", "2/3", "1/3", 0.5], ["O", "6l", 0.3811, 0.0038, 0.6915]]}}, "values": {"formation_energy_eV_per_atom": -1.062, "energy_above_hull_meV_per_atom": 85, "cohesive_energy_eV_per_atom": 4.27, "band_gap_eV": 0.26, "gap_is_direct": false, "least_direct_gap_eV": 0.43, "density_g_per_cm3": 6.51, "volume_Å3_per_atom": 15.17, "magnetic_order": "antiferromagnetic", "kind_of_order_is_decided_in_this_method": true, "net_moment_μB_per_formula_unit": 0.0, "formation_energy_with_spin_orbit_eV_per_atom": -1.078, "band_gap_with_spin_orbit_eV": 0.0, "dimensions_of_bonding": 3, "is_polar": false, "nearest_neighbours_Å": {"Pt–O": 1.96, "Pd–O": 1.98, "Ba–O": 2.67}, "neighbours": {"Ba": "6 O at 2.67 Å [BaO₆ octahedron, angles 80 to 100°]", "Pd": "6 O at 1.98 Å [PdO₆ octahedron, angles 79 to 97°]", "Pt": "6 O at 1.96 Å [PtO₆ octahedron, angles 80 to 97°]", "O": "1 Pt at 1.96 Å, 1 Pd at 1.98 Å (Pt–O–Pd 100°) and 1 Ba at 2.67 Å"}, "shortest_distances_of_other_pairs_Å": {"Pd–Pt": 3.02}, "lowest_mixture_of_other_formulas": [{"formula": "Ba2Pt7O18", "space_group": "P-1", "share_of_atoms": 0.429, "formation_energy_eV_per_atom": -1.025, "structure_is_by_analogy": true}, {"formula": "BaPdO3", "space_group": "P6_3cm", "share_of_atoms": 0.374, "formation_energy_eV_per_atom": -1.664, "structure_is_by_analogy": true}, {"formula": "BaPd8O16", "space_group": "P2/c", "share_of_atoms": 0.113, "formation_energy_eV_per_atom": -0.733, "structure_is_by_analogy": true}, {"formula": "O2", "space_group": "C2/m", "share_of_atoms": 0.084, "formation_energy_eV_per_atom": -0.028, "structure_is_from": "the Materials Project"}], "energy_above_that_mixture_meV_per_atom": 85}, "notes_on_the_results": {"notes": ["Through its 6 O, Ba shares corners with 6 Pd and 6 Pt. Through its 6 O, Pd shares edges with 3 Pt, and corners with 6 Ba. Through its 6 O, Pt shares edges with 3 Pd, and corners with 6 Ba.", "With spin–orbit coupling it has no gap, as the valence and conduction bands overlap by at least 0.06 eV.", "Without a U, the gap in r²SCAN of a compound with moments on an open d shell can be several times too narrow."]}, "run_times": {"relaxation_and_ground_state": ["The learned potential PET-MAD, first guess at the structure, which DFT may not use (9 atoms): 18 s on 4 vCPUs (AMD EPYC).", "Our DFT code, r²SCAN single point, 9 runs: from 8 s (9 atoms, 150 k-points, light settings) to 34 s (9 atoms, 392 k-points, spin-polarised) on 4 vCPUs (AMD EPYC), summing to 2.8 min.", "Our DFT code, r²SCAN single point, 3 runs (18 atoms, spin-polarised): from 17 s (196 k-points) to 20 s (96 k-points, light settings) on 16 vCPUs (AMD EPYC), summing to 55 s.", "Our DFT code, r²SCAN relaxation (9 atoms, 7×7×7 k-mesh, spin-polarised, 6 steps): 17 s on 16 vCPUs (AMD EPYC).", "Our DFT code, r²SCAN single point with band energies, 3 runs (18 atoms, spin-polarised): from 13 s (75 k-points, bands at 11 k-points) to 38 s (196 k-points, bands at 71 k-points) on 16 vCPUs (AMD EPYC), summing to 69 s.", "Our DFT code, r²SCAN+SOC single point with band energies (18 atoms, 75 k-points, bands at 11 k-points): 60 s on 16 vCPUs (AMD EPYC).", "Together these used 66 vCPU-minutes."]}}